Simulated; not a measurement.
{"formula": "TiF4", "space_group": "P2_1/c", "property": "band gap under pressure", "method": {"name": "r²SCAN+rVV10, from cells of slightly less and more volume with the shape and atoms relaxed, at 0 K", "program": "dft", "known_error": "In our tests of r²SCAN on nine mostly stiff crystals without moments, the gap's dE/d ln V was on average 1.0 eV from the measured one and its dE/dP 7 meV per GPa, though a soft crystal's error per GPa can be many times that."}, "notes": ["Its molecules, chains or layers are only weakly bound to one another, so the modulus, and any slope per GPa, is rough.", "The remaining notes are on the crystal's structure and ground state.", "The gap of a halide in r²SCAN+rVV10 is typically 25 to 35% too narrow, by our tests."], "caution": "Some of these results are doubtful; see the notes after them.", "structure": {"cell": {"a": 4.987, "b": 5.425, "c": 9.151, "beta": 97.23}, "sites": [["Ti", "4e", 0.1614, 0.1527, 0.1311], ["F", "4e", 0.0045, 0.6297, 0.7485], ["F", "4e", 0.206, 0.6076, 0.4935], ["F", "4e", 0.2504, 0.1228, 0.5106], ["F", "4e", 0.4709, 0.1029, 0.2383]], "relaxed_in": "r²SCAN+rVV10", "starting_structure": "a guess, made by putting other elements into another crystal's structure, and relaxing or resizing it with learned potentials"}, "values": {"gap_slope_with_pressure_meV_per_GPa": -21.7, "gap_slope_with_log_volume_eV": 0.53, "least_direct_gap_slope_with_log_volume_eV": 0.63, "hydrostatic_bulk_modulus_GPa": 24.5}, "ground_state": {"method": "r²SCAN+rVV10", "program": "dft", "energy_above_hull_meV_per_atom": 10, "band_gap_eV": 5.22, "magnetic_order": "none"}, "notes_on_the_results": {"notes": ["With 2% less and more volume (steps of 0.02 in ln V), and the shape and atoms relaxed, the pressure changes by +0.54 and −0.44 GPa, which is a bulk modulus of 24.5 GPa. Each 1% of volume changes a by 0.66%, b by 0.10% and c by 0.20%, and the angles too.", "The r²SCAN+rVV10 gap changes by −11 meV when squeezed and by +10 meV when stretched, so dE/d ln V is 0.53 eV and dE/dP is −21.7 meV per GPa.", "The least direct gap changes by −13 meV when squeezed and by +12 meV when stretched, so its dE/d ln V is 0.63 eV and its dE/dP is −25.8 meV per GPa.", "A slope of under 1 eV in the volume is within the method's error, so even its sign is unsure.", "The remaining notes are on the crystal's structure and ground state.", "The crystal lies 10 meV per atom above another structure of this formula, one from our own calculations in space group P-42_1m."]}, "run_times": {"this_property": ["r²SCAN+rVV10 relaxation in a fixed cell, 7 runs (20 atoms, 168 k-points): from 7 s (1 step) to 38 s (5 steps) on 16 vCPUs, summing to 2.7 min.", "r²SCAN+rVV10 single point with band energies, 3 runs (20 atoms): from 4 s (36 k-points, bands at 44 k-points) to 7 s (36 k-points, bands at 43 k-points) on 16 vCPUs, summing to 18 s.", "Together these used 49 vCPU-minutes."]}}